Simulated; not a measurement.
{"formula": "K3NdTm2S6", "space_group": "C2/m", "property": "Bader charges", "method": {"name": "r²SCAN+rVV10, with Bader's analysis of the density", "program": "our DFT code", "known_error": "In our tests on ten compounds of lanthanides with 4f in the core, our DFT code's charge on the lanthanide was 0.03 to 0.08 e higher than VASP's, and no other element's differed by more."}, "notes": ["A Bader charge is not an oxidation state: in a salt it's usually smaller, and in an alloy it also counts how the atoms share the space.", "Our own script averages the atoms' charges, and gives any maximum of the density on a bond between two like atoms of a non-metal or metalloid to those atoms.", "The remaining notes are on the crystal's structure and ground state.", "Nd and Tm are calculated as trivalent, with their 4f electrons held in the core, so those moments and levels are left out. Their PAW files are pslibrary's, regenerated with an added f projector that was set by agreement with VASP.", "Tm's empty 4f level may really lie below the conduction band, and narrow the gap.", "The gap in r²SCAN+rVV10 is usually too narrow, unless a real 4f level lies inside it."], "values": {"mean_charges_e": {"K": 0.8, "Nd": 1.96, "Tm": 1.99, "S": -1.39}, "mean_basin_volumes_Å3": {"K": 20.7, "Nd": 18.9, "Tm": 14.6, "S": 32.8}}, "structure": {"cell": {"a": 6.98, "b": 12.093, "c": 7.635, "beta": 107.78}, "sites": [["K", "2a", 0, 0, 0], ["K", "4g", 0, 0.3354, 0], ["Nd", "2d", 0, 0.5, 0.5], ["Tm", "4h", 0, 0.1669, 0.5], ["S", "4i", 0.2224, 0, 0.704], ["S", "8j", 0.2411, 0.3272, 0.7045]], "relaxed_in": "r²SCAN+rVV10", "starting_structure": "a calculated one from the Alexandria database"}, "ground_state": {"method": "r²SCAN+rVV10", "program": "our DFT code", "energy_above_hull_meV_per_atom": 7, "magnetic_order_without_4f_moments": "none"}, "run_times": {"this_property": ["Our DFT code, r²SCAN+rVV10 single point with Bader charges (12 atoms, 135 k-points): 10 s on 16 vCPUs (Intel Xeon)."]}}